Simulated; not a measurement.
{"formula": "CaCo2B2N", "space_group": "I4/mmm", "property": "orbital make-up of the electronic states", "method": {"name": "r²SCAN, with Löwdin's projections of the states", "program": "our DFT code", "known_error": "In our tests on 61 crystals, our DFT code and VASP agreed within 0.05 eV on a centre and 1 point on a share nine times in ten, but another choice of orbitals often changes a share by 10 to 60% of itself, and typically moves a centre by 0.1 eV, or by 0.3 for an early metal's d and 0.7 for a metal's p."}, "notes": ["Our DFT code projects the states on free atoms' orbitals, made orthogonal by Löwdin's method, and our own script averages over energy, so counts and shares are approximate.", "A shell's centre is the mean energy of the middle 80% of its filled states, over all its element's atoms, and its marks are the means around their 10% and 90% points. Its count includes its share of the bonds, so a formally empty shell has one too.", "Energies are from the Fermi level, and states are counted down to −12 eV. A shell may have gaps between its marks, so its centre is a mean and needn't be a level. Weight in a distant band can pull a mark far out, and the centre too.", "Densities of states are of both spins, and are converged to about 5%, except beside narrow peaks and in dips. Those at the Fermi level are averaged over about 0.1 eV, so beside a steep edge they take in its tail.", "The rest of the states lies in shells that aren't named, such as most elements' outer s, or in no orbital, as between the atoms. Most metals' empty p shells aren't projected on, so their neighbours' counts and shares take in part of that weight.", "The empty d shell of Ca is projected on for the shares, and not for the counts.", "The d shell of Ca is wide enough to take in part of the neighbours' states, so its weight at the Fermi level can be too high.", "The remaining notes are on the crystal's structure and ground state.", "r²SCAN can give a metal moments that are too large, or that the real one lacks, and can choose the wrong order.", "r²SCAN puts the magnetic metals Cr, Fe and Co too low in energy beside many of their compounds, so this crystal's energy above the hull may be too high."], "caution": "Some of these results are doubtful; see the notes after them.", "structure": {"cell": {"a": 3.447, "c": 10.457}, "sites": [["Ca", "2a", 0, 0, 0], ["Co", "4d", 0, 0.5, 0.25], ["B", "4e", 0, 0, 0.3628], ["N", "2b", 0, 0, 0.5]], "relaxed_in": "r²SCAN", "starting_structure": "a calculated one, made by putting other elements into a structure from the Materials Project or the Crystallography Open Database and relaxing it with the learned potential PET-OMat"}, "values": {"filled_shells": {"Co 3d": {"electrons_per_atom": 7.8, "centre_eV": -2.1, "lower_mark_eV": -4.4, "upper_mark_eV": -0.7}, "B 2p": {"electrons_per_atom": 2.4, "centre_eV": -4.46, "lower_mark_eV": -7.1, "upper_mark_eV": -1.3}, "N 2p": {"electrons_per_atom": 4.3, "centre_eV": -5.8, "lower_mark_eV": -10.4, "upper_mark_eV": -1.5}}, "states_at_the_fermi_level_per_eV_per_atom": 0.38, "mean_states_per_eV_per_atom_in_ranges_from_the_fermi_level": {"−1.5 to 0 eV": 0.7, "−0.3 to 0 eV": 0.52, "0 to 0.3 eV": 0.4, "0 to 1.5 eV": 0.38}, "shares_at_the_fermi_level_percent": {"Co 3d": 84, "B 2p": 5, "Ca 3d": 4, "N 2p": 2, "the rest": 5}, "states_at_the_fermi_level_per_eV_per_atom_of_its_element": {"Ca 3d": 0.089, "Co 3d": 0.96, "B 2p": 0.063, "N 2p": 0.052}}, "ground_state": {"method": "r²SCAN", "program": "our DFT code", "energy_above_hull_meV_per_atom": 74, "magnetic_order": "antiferromagnetic"}, "notes_on_the_results": {"notes": ["What a shell has below the lowest energy that is counted, as in the 2s bands of N, O and F, is left out, so its count can be short. That limit may run through a band here, so the marks and centres of N 2p may depend on it.", "Within 1.5 eV of the Fermi level the density of states, per eV and atom and averaged over about 0.1 eV, is highest (1.36) at −1.35 eV. It stays above half of that from −2.48 to −0.88 eV, which reaches beyond those 1.5 eV. Within 1.5 eV of the Fermi level it is lowest (0.23) at +0.95 eV."]}, "run_times": {"this_property": ["Our DFT code, r²SCAN single point with density of states, 2 runs (12 atoms, 400 k-points, 2,527-point k-mesh for the density of states, spin-polarised): 35 to 40 s each on 16 vCPUs (AMD EPYC).", "Of these, the runs added for the analysis of the shells (methods run: r²SCAN) used 11 vCPU-minutes.", "Of these, the runs added for the analysis of the Fermi level (methods run: r²SCAN) used 9.3 vCPU-minutes.", "A calculation may also rest on runs that weren't added for it."]}}